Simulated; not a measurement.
{"formula": "Fe2NiIr6", "space_group": "P4_2/mnm", "property": "plasma frequency and Fermi velocity", "method": {"name": "r²SCAN", "program": "The DFT code and BoltzTraP2 26.3.1", "known_error": "In our tests on 28 metals, its plasma frequencies missed the measured ones by 13% in the median and were mostly too high, most of all in the magnets Fe and FeSn, at 1.7 and 2.6 times the measured."}, "notes": ["BoltzTraP2 interpolated the bands from 2673 irreducible k-points. The sums over the Fermi surface are at 300 K, without spin–orbit coupling. The plasma frequency is Drude's, unscreened. All electrons are taken to have one mean free path λ, which isn't calculated. Correlations that make electrons heavier are left out.", "These are the figures of the magnetic order that is given, and can change much with that order.", "The remaining notes are on the crystal's structure and ground state.", "r²SCAN puts the magnetic metals Cr, Fe and Co too low in energy beside many of their compounds, so one that has been made can seem unstable, most of all where that element is among its competing phases.", "r²SCAN can give a metal moments that are too large, or that the real one lacks, and can choose the wrong order."], "values": {"plasma_frequency_eV": 3.28, "rms_fermi_velocity_1e5_m_per_s": 2.64, "resistivity_times_mean_free_path_1e-16_ohm_m2": 13.6, "lowest_plasma_frequency_eV": 3.27, "highest_plasma_frequency_eV": 3.3, "resistivity_times_mean_free_path_along_best_axis_1e-16_ohm_m2": 13.3, "resistivity_times_mean_free_path_along_worst_axis_1e-16_ohm_m2": 13.8}, "structure": {"cell": {"a": 7.946, "c": 3.827}, "sites": [["Fe", "4f", 0.33, 0.33, 0], ["Ni", "2a", 0, 0, 0], ["Ir", "4g", 0.3399, 0.6601, 0], ["Ir", "8i", 0.0062, 0.6697, 0]], "relaxed_in": "r²SCAN", "starting_structure": "a calculated one from the Alexandria database"}, "ground_state": {"method": "r²SCAN", "program": "dft", "energy_above_hull_meV_per_atom": 50, "magnetic_order": "antiferromagnetic"}, "notes_on_the_results": {"notes": ["The plasma frequency is 3.27 eV in the ab plane and 3.30 along c, with a root mean square of 3.28. On their own k-mesh, these sums have 0.79 states per eV and atom at the Fermi level.", "The resistivity times λ is 13.8 × 10⁻¹⁶ Ω m² in the ab plane and 13.3 along c, with a harmonic mean of 13.6."]}, "run_times": {"this_property": ["r²SCAN single point with band energies, 21 runs (18 atoms, 400 k-points, spin-polarised): from 32 s (bands at 187 k-points) to 3.5 min (bands at 297 k-points) on 16 vCPUs, summing to 37 min.", "BoltzTraP2, band interpolation and Boltzmann transport, 5 runs (18 atoms, 28 bands): from 5 s (63 irreducible k-points) to 46 s (2,673 irreducible k-points) on 4 vCPUs (AMD EPYC), summing to 73 s.", "Together these used 10 vCPU-hours."]}}